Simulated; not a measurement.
{"formula": "Cs2TaBr4F2", "space_group": "C2/m", "property": "refractive index and optical absorption", "method": {"name": "r²SCAN+rVV10 by independent particles, moved to HSE06's gap, without excitons, local fields, phonons or spin–orbit coupling", "program": "dft", "known_error": "We have no test on magnets, and in our tests on 54 other crystals with direct gaps over 1.2 eV, it missed the refractive index measured below the gap by 3% on average."}, "notes": ["In a magnet one shift for all transitions is crude, and those within an ion's own shell, which colour many such crystals, are missing.", "Spin–orbit coupling, which is left out, may change the gap and this spectrum.", "The onsets share the error of HSE06's gap. In our one test on a magnet of a 4d or 5d metal HSE06's gap was about 2 eV wider than the measured one, and in 44 magnetic insulators of 3d metals it missed by 0.7 eV on average.", "The remaining notes are on the crystal's structure and ground state.", "Without a U, the gap in r²SCAN+rVV10 of a compound with moments on an open d shell can be several times too narrow.", "The magnetic orders were compared without spin–orbit coupling, which is strong on Ta, and can change which is lowest.", "r²SCAN+rVV10 can choose the wrong magnetic order, or give one to a crystal that really has none."], "caution": "Some of these results are doubtful; see the notes after them.", "structure": {"cell": {"a": 9.878, "b": 10.715, "c": 7.3, "beta": 132.3}, "sites": [["Cs", "4g", 0, 0.2112, 0], ["Ta", "2c", 0, 0, 0.5], ["Br", "4h", 0, 0.2436, 0.5], ["Br", "4i", 0.2869, 0, 0.9728], ["F", "4i", 0.1475, 0, 0.4183]], "relaxed_in": "r²SCAN+rVV10", "starting_structure": "a calculated one, made by putting other elements into a structure from the Materials Project or the Crystallography Open Database and relaxing it with the learned potential PET-OMat"}, "values": {"refractive_index_at_long_wavelengths": 1.75, "electronic_permittivity": 3.06, "refractive_index_at_589_nm": 1.79, "refractive_index_at_589_nm_by_polarisation": {"at 9° from a": 1.69, "along b": 1.84, "nearly perpendicular to the ab plane": 1.84}, "birefringence_at_long_wavelengths": 0.117, "birefringence_at_589_nm": 0.146, "abbe_number": null, "onset_of_direct_absorption_at_1_per_μm_eV": 2.79, "onset_above_band_gap_eV": 0.25, "onset_of_direct_absorption_at_10_per_μm_eV": 2.83, "direct_absorption_at_589_nm_per_μm": 0, "efficiency_of_an_ideal_solar_cell_0.5_μm_thick_by_direct_absorption_percent": 2.9}, "ground_state": {"method": "r²SCAN+rVV10", "program": "dft", "energy_above_hull_meV_per_atom": 22, "magnetic_order": "antiferromagnetic"}, "notes_on_the_results": {"notes": ["Every transition is moved up by 1.02 eV, which makes the least direct gap 2.55 eV, as in HSE06. The band gap in HSE06 is 2.53 eV, and without phonons nothing is absorbed between the two.", "The transition across r²SCAN+rVV10's least direct gap is forbidden or nearly so: its Kane energy 2|p|²/m is under 0.01 eV. No transition at that point up to 3.0 eV higher has a mean Kane energy of 1 eV.", "Some polarisation reaches 1 per μm at 2.78 eV, but from 3.07 to 5.03 eV none does, and only at 5.31 eV do they all. The first polarisation lies along b and the last at 5° from a, 90° apart. In between, the strongest absorption falls back to 0.00 per μm, at 3.28 eV.", "Up to 10 eV, the mean ε₂, smoothed by 0.1 eV, has peaks of 0.49 at 2.8 eV, 2.2 at 5.5 eV, 5.0 at 8.8 eV and 4.8 at 9.2 eV.", "The mean index rises by 0.0532 from 656 to 486 nm, for an Abbe number of 14.8, which doesn't count, since the crystal absorbs at or near those wavelengths.", "Sunlight (AM1.5G) offers 5.8 mA/cm² above the band gap of 2.53 eV, of which a film 500 nm thick on a mirror, with no reflection at its front, absorbs 1.5. With only the radiative loss of a perfect absorber with that gap, a film's efficiency would be 2.9%.", "A weaker band lies below the main absorption, and the onset at 1 per μm may be either's."]}, "run_times": {"this_property": ["HSE06 single point with band energies (18 atoms, 16 k-points, bands at 5 k-points, spin-polarised): 78 s on 16 vCPUs (Intel Xeon).", "r²SCAN+rVV10 single point with independent-particle optics (18 atoms, 64 k-points, 182 bands, k·p interpolation between the k-points, spin-polarised): 2.1 min on 16 vCPUs (Intel Xeon).", "r²SCAN+rVV10 single point with independent-particle optics (18 atoms, 64 k-points, 1 k-point for the optics, 45 empty bands, spin-polarised): 61 s on 16 vCPUs (Intel Xeon).", "Together these used 71 vCPU-minutes."]}}